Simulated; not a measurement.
{"formula": "MnAl2Te4", "space_group": "Fd-3m", "property": "effective masses", "method": {"name": "r²SCAN+rVV10 without spin–orbit coupling or phonons, as the bare bands' conductivity masses, averaged over each edge's carriers at 300 K", "program": "The DFT code and BoltzTraP2 26.3.1", "known_error": "We have no test on magnets, whose masses depend strongly on the functional."}, "notes": ["The distance to the next band is the least at one k-point, among the states within 0.1 eV of the edge.", "The masses are averaged over magnetic domains.", "Spin–orbit coupling on its heavy atoms can change the masses markedly.", "The moments are held in their order, which a real crystal may have lost at 300 K. Another order, even of nearly the same energy, can halve or double a heavy mass.", "The remaining notes are on the crystal's structure and ground state.", "Without a U, the gap in r²SCAN+rVV10 of a compound with moments on an open d shell can be several times too narrow.", "r²SCAN+rVV10 can choose the wrong magnetic order, or give one to a crystal that really has none."], "caution": "Some of these results are doubtful; see the notes after them.", "values": {"electron_mass_mₑ": 0.37, "electron_density_of_states_mass_mₑ": 0.42, "effective_density_of_conduction_states_at_300_K_per_cm3": 6.8e+18, "distance_to_the_next_conduction_band_of_its_spin_eV": 0.02, "hole_mass_mₑ": 0.42, "hole_density_of_states_mass_mₑ": 0.58, "effective_density_of_valence_states_at_300_K_per_cm3": 1.1e+19, "distance_to_the_next_valence_band_of_its_spin_eV": 0.42}, "structure": {"origin_choice": 2, "cell": {"a": 11.609}, "sites": [["Mn", "8a", 0.125, 0.125, 0.125], ["Al", "16d", 0.5, 0.5, 0.5], ["Te", "32e", 0.2593, 0.2593, 0.2593]], "relaxed_in": "r²SCAN+rVV10", "starting_structure": "a guess, made by putting other elements into another crystal's structure, and relaxing or resizing it with learned potentials"}, "ground_state": {"method": "r²SCAN+rVV10", "program": "dft", "energy_above_hull_meV_per_atom": 61, "magnetic_order": "antiferromagnetic"}, "notes_on_the_results": {"notes": ["The gap of these bands, 0.49 eV, is well under HSE06's, 0.88, so their edges may be other states than the real ones, or have other shapes.", "The real crystal may be a metal, without these band edges.", "The magnetic cell is twice as large as the crystal's primitive cell. That folds the bands, so the next band can be the same one, brought from another wavevector.", "The remaining notes are on the crystal's structure and ground state.", "The crystal lies 61 meV per atom above another structure of this formula, one built by analogy with a form of MnIn₂Te₄, in space group I-4.", "Another structure of this formula, one from the Materials Project in space group I-42m, lies 51 meV per atom below the crystal."]}, "run_times": {"this_property": ["r²SCAN+rVV10 single point with band energies, 6 runs (28 atoms, 64 k-points, spin-polarised): from 50 s (bands at 22 k-points) to 5.9 min (bands at 320 k-points) on 16 vCPUs, summing to 19 min.", "BoltzTraP2, band interpolation and Boltzmann transport (28 atoms, 14 bands, 608 irreducible k-points): 7 s on 4 vCPUs (AMD EPYC).", "Together these used 5.0 vCPU-hours."]}}